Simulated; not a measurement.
{"formula": "AsP5", "space_group": "Cm", "property": "point defect", "of": {"defect": "Si on P's site", "site": ["P", "2a", 0.6025, 0, 0.701]}, "method": {"name": "HSE06 supercell at one k-point, with the atoms held where r²SCAN+rVV10 left them after a search in PBEsol, and corrected for its size", "program": "VASP 6.6.1, with our DFT code for the band gap and the permittivities, our DFT code for the step to the valence-band top, and pydefect 0.10.1 for the correction", "known_error": "Only two deep acceptors' levels were checked, which were 0.06 and 0.13 eV deeper than measured. Any check of this hybrid's levels against measurement, here or in the notes, used r²SCAN's step from the supercell's highest filled level to the valence-band top. None was repeated with the hybrid's own step, which is used here. That step is calculated in our DFT code, and is taken to be the same in VASP."}, "notes": ["Only the nearest neighbours are listed, so longer bonds may be left out.", "A shallow level's depth isn't the hybrid's own, since the model takes its mass and permittivity from the study in r²SCAN."], "caution": "The crystal's structure or ground state is in some doubt; see the notes after the results.", "structure": {"cell": {"a": 10.765, "b": 3.351, "c": 8.118, "beta": 121.87}, "sites": [["As", "2a", 0, 0, 0], ["P", "2a", 0.0369, 0, 0.4886], ["P", "2a", 0.2589, 0, 0.1387], ["P", "2a", 0.4263, 0, 0.7675], ["P", "2a", 0.6025, 0, 0.701], ["P", "2a", 0.7919, 0, 0.3449]], "relaxed_in": "r²SCAN+rVV10", "starting_structure": "a calculated one from the Alexandria database"}, "values": {"host_band_gap_eV": 0.77, "stable_charges": [0, -1], "transition_levels": [{"charges": "0/-1", "above_valence_band_eV": 0.05, "below_conduction_band_eV": 0.72, "kind": "shallow acceptor"}]}, "ground_state": {"method": "r²SCAN+rVV10", "program": "our DFT code", "energy_above_hull_meV_per_atom": 30, "magnetic_order": "none"}, "notes_on_the_results": {"notes": ["Charges from +1 to −1 were calculated, in a supercell of 48 atoms whose images lie 10.5 Å apart. There, at one mean-value k-point, away from Γ, VASP relaxed nine defect structures with PBEsol, and then, with r²SCAN+rVV10, the best at each charge that the defect held. A relaxation stops, often at its first step in the second functional, once it is predicted to gain under 4 meV more in the first or 8 meV in the second, and that gain is counted. One that runs out of steps may have up to 50 meV left. The size correction (after Kumagai and Oba) uses a static permittivity of 8.3 to 12.9 by axis, from our DFT code's perturbation theory with r²SCAN. That functional gives this crystal a direct gap of only 0.41 eV, so the permittivity is a rough one, from a coarse k-mesh that avoids the points of high symmetry. Of three sites it is on the one that is lowest at a charge of −1, by 0.10 and 0.14 eV in PBEsol. Its other charges were started only there, and on another site its levels may differ. Of the five sites that P has, only three were calculated.", "VASP then ran HSE06 on two of the defect's structures and on the perfect cell, with the atoms held. Those are the states that were stable in r²SCAN or might become so, and the hybrid hasn't tested any other charge. The valence-band top is the perfect cell's highest level, moved by HSE06's own step from its k-point to the true top, and the gap of 0.8 eV is HSE06's by our DFT code. The step from the perfect cell's highest filled level to the valence-band top is 0.41 eV, by two HSE06 runs in our DFT code on r²SCAN+rVV10's structures: the perfect supercell at its one k-point, and the crystal's own cell on a k-mesh. Having only one k-point shifts that level, usually downwards through the exact exchange, and counting the step from it cancels that error.", "As the Fermi level rises through the gap, the defect's charge goes from 0 to −1. (0/−1) is shallow: no deeper state of its hole was found, and a hydrogen-like model with a calculated band mass of 0.46 free-electron masses binds it by roughly 0.053 eV. No positive state was found to be stable in the gap.", "Counting from the valence-band top, the study from r²SCAN+rVV10's energies, in the same gap, has (0/−1) shallow, about 0.053 eV from the valence-band top by a hydrogen-like model.", "At a charge of −1, it has 3 P at 2.31 Å, where P had 3 P at 2.23 Å.", "The remaining notes are on the crystal's structure and ground state.", "In r²SCAN+rVV10, a gap as narrow as this crystal's is often half the real one, or less."]}, "run_times": {"this_property": ["Our DFT code, r²SCAN single point, 2 runs (6 atoms): 6 s (81 k-points) and 12 s (300 k-points) on 4 vCPUs (AMD EPYC).", "Our DFT code, r²SCAN single point with band energies (6 atoms, 200 k-points, bands at 285 k-points): 12 s on 16 vCPUs (AMD EPYC).", "Our DFT code, r²SCAN single point with band energies (6 atoms, 200 k-points, bands at 16 k-points): 11 s on 4 vCPUs (AMD EPYC).", "Our DFT code, HSE06 single point with band energies (6 atoms, 135 k-points, bands at 5 k-points): 1.9 min on 16 vCPUs (Intel Xeon).", "Our DFT code, r²SCAN single point with band energies (6 atoms, 144 k-points, bands at 4 k-points): 5 s on 4 vCPUs (AMD EPYC).", "Our DFT code, r²SCAN DFPT permittivity and Born charges with their ground state (6 atoms, 81 k-points): 38 s on 16 vCPUs (AMD EPYC).", "Our DFT code, r²SCAN DFPT Γ-point phonons with their ground state (6 atoms, 81 k-points): 2.4 min on 16 vCPUs (AMD EPYC).", "pydefect, finite-size charge corrections, 9 runs: 2 to 3 s each on 4 vCPUs (AMD EPYC), summing to 20 s.", "Our DFT code, HSE06 single point of the perfect supercell for the step to the valence-band top (48 atoms, 1 k-point): 6 s on 16 vCPUs (Intel Xeon).", "Our DFT code, HSE06 single point with band edges for the step to the valence-band top (6 atoms, 160 k-points): 7 s on 16 vCPUs (Intel Xeon).", "Its runs, timed or not, include those on the perfect crystal, and the semilocal search for the defect's structures."]}}